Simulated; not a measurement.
{"formula": "TiAu2", "space_group": "I4/mmm", "property": "surface energy and work function", "of": {"face": "(1 0 1)", "termination": "half a plane of Ti, with Au at 1.07 Å beneath it as cut"}, "method": {"name": "r²SCAN on a slab", "program": "dft", "known_error": "In our r²SCAN tests on four faces of Fe and Ni, work functions were 0.25 to 1.0 eV too low, and Fe's mean surface energy matched measurement; other magnets' are untested."}, "notes": ["The slab was started in the crystal's magnetic order, and no other was tried at the face.", "The surface stress is rough: in our test on one face of a metal, it went from 0.8 to 1.9 N/m with the mesh and the thickness.", "The moments are sizes, for each element's outermost atoms, however deep those lie. Each is within a sphere whose radius is about 0.4 of its atom's shortest bond, so a change in that bond at the face changes the value by that alone.", "The cut leaves half of one plane on each side, and a face that ends in a whole plane can have very different values.", "The cut breaks 31.5 Ti–Au (2.81 to 2.88 Å), 12.6 Au–Au (2.84 Å) and 12.6 Ti–Ti (3.43 Å) bonds per nm², for the two new faces together.", "The slab is bare and stoichiometric. A learned potential (PET-OMat) chose its cut and starting positions, from which r²SCAN relaxed it. A reconstruction may have been missed, and no other thickness was tried.", "The values leave out spin–orbit coupling.", "The remaining notes are on the crystal's structure and ground state.", "r²SCAN can give a metal moments that are too large, or that the real one lacks, and can choose the wrong order."], "values": {"surface_energy_J_per_m2": 1.78, "work_function_eV": 3.38, "tensile_surface_stress_averaged_over_directions_N_per_m": 0.2, "outer_atoms_move_out_from_slab_middle_A": {"Ti": -0.45}, "moment_within_spheres_of_topmost_atoms_μB": {"Ti": 1.03}, "their_moment_within_spheres_in_the_crystal_μB": {"Ti": 0.65}}, "structure": {"cell": {"a": 3.434, "c": 8.585}, "sites": [["Ti", "2a", 0, 0, 0], ["Au", "4e", 0, 0, 0.3356]], "relaxed_in": "r²SCAN", "starting_structure": "a calculated one from the Materials Project", "slab": {"atoms": 48, "thickness_A": 12.8, "surface_cell": {"a": 6.87, "b": 9.25, "gamma": 90.0}}}, "ground_state": {"method": "r²SCAN", "program": "dft", "energy_above_hull_meV_per_atom": 0, "magnetic_order": "antiferromagnetic"}, "notes_on_the_results": {"notes": ["Another cut of this face gives 1.83 J/m², as the mean of its two sides.", "Another cut of this face gives 1.87 J/m², as the mean of its two sides."]}, "run_times": {"this_property": ["The learned potential PET-OMat, screening and relaxations of candidate slabs, 3 runs (at most 96 atoms): from 16 s (1 face) to 2.1 min (12 faces) on 16 vCPUs, summing to 3.1 min.", "r²SCAN relaxation in a fixed cell, 5 runs (spin-polarised, cell with vacuum): from 89 s (12 atoms, 121 k-points, 5 steps) to 87 min (48 atoms, 24 k-points, 5 steps) on 16 vCPUs, summing to 2.4 h.", "r²SCAN single point, 8 runs (spin-polarised): from 21 s (6 atoms, 2,048 k-points) to 51 min (48 atoms, 48 k-points, cell with vacuum) on 16 vCPUs, summing to 66 min.", "r²SCAN single point (48 atoms, 48 k-points, spin-polarised, cell with vacuum): 13 min on 32 vCPUs (AMD EPYC).", "Together these used 64 vCPU-hours.", "These runs were for 5 cuts of its faces together."]}}